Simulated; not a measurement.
{"formula": "Zr2MoNi", "space_group": "P4/mmm", "property": "relaxed structure and formation energy", "method": {"name": "r²SCAN", "program": "dft", "known_error": "On alloys and other crystals with few anions or none in our tests, it missed measured formation enthalpies by 0.05 eV per atom and volumes by 1.5% on average. Its competing phases and elements may have used any of our builds. Put on one zero, their energies agreed within 0.13 meV per atom in nine of ten, but about one magnetic run in fifty ended in another state."}, "notes": ["A learned potential took the relaxation's first steps, and DFT finished it. No distortion of lower symmetry was looked for, except any that an order of spins or orbitals brings, so the crystal may be unstable against one.", "The hull is built from a list of measured and predicted phases of these elements, in the same method. Most of those were relaxed by a learned potential and then loosely by DFT, which in a few left the potential's cell as it was.", "In our tests the cohesive energies of 22 transition metals missed by 0.4 eV per atom on average, and a compound carries its elements' errors in proportion.", "The states at the Fermi level are averaged over about 0.1 eV.", "The formation energy is relative to ω-Zr (lower in r²SCAN than its usual form), bcc Mo and ferromagnetic fcc Ni."], "values": {"formation_energy_eV_per_atom": -0.185, "energy_above_hull_meV_per_atom": 94, "cohesive_energy_eV_per_atom": 5.6, "band_gap_eV": 0.0, "states_at_fermi_level_per_eV_per_atom": 0.82, "unenhanced_sommerfeld_coefficient_mJ_per_K2_per_mol_of_atoms": 1.93, "density_g_per_cm3": 8.01, "volume_Å3_per_atom": 17.48, "magnetic_order": "none", "dimensions_of_bonding": 3, "is_polar": false, "nearest_neighbours_Å": {"Zr–Ni": 2.83, "Zr–Mo": 2.84}, "neighbours": {"Zr": "4 Ni at 2.83 Å, 4 Mo at 2.84 Å and 6 Zr (1 at 3.18, 1 at 3.23 and 4 at 3.30 Å)", "Mo": "8 Zr at 2.84 Å, 2 Ni at 3.20 Å and 4 Mo at 3.30 Å", "Ni": "8 Zr at 2.83 Å, 2 Mo at 3.20 Å and 4 Ni at 3.30 Å"}, "lowest_mixture_of_other_formulas": [{"formula": "ZrNi", "space_group": "Cmcm", "share_of_atoms": 0.4, "formation_energy_eV_per_atom": -0.456, "structure_is_from": "the Materials Project"}, {"formula": "ZrMo2", "space_group": "Fd-3m", "share_of_atoms": 0.3, "formation_energy_eV_per_atom": -0.13, "structure_is_from": "the Materials Project"}, {"formula": "Zr4MoNi", "space_group": "F-43m", "share_of_atoms": 0.3, "formation_energy_eV_per_atom": -0.19, "structure_is_from": "the Materials Project"}], "energy_above_that_mixture_meV_per_atom": 94}, "structure": {"cell": {"a": 3.304, "c": 6.405}, "sites": [["Zr", "2g", 0, 0, 0.252], ["Mo", "1c", 0.5, 0.5, 0], ["Ni", "1d", 0.5, 0.5, 0.5]], "relaxed_in": "r²SCAN", "before_relaxation": {"source": "a calculated one from the Alexandria database", "space_group": "P4/mmm", "cell": {"a": 3.319, "c": 6.47}, "sites": [["Zr", "2g", 0, 0, 0.2512], ["Mo", "1c", 0.5, 0.5, 0], ["Ni", "1d", 0.5, 0.5, 0.5]]}}, "notes_on_the_results": {"notes": ["Another structure of this formula, one built by analogy with a form of Ti₂MoNi, in space group Fm-3m, lies 21 meV per atom above the crystal.", "No lower state came from starting with parallel or opposed spins."]}, "run_times": {"relaxation_and_ground_state": ["The learned potential PET-OMat, first guess at the structure, which DFT may not use (4 atoms): 12 s on 4 vCPUs (AMD EPYC).", "r²SCAN single point, 16 runs: from 5 s (4 atoms, 486 k-points, light settings) to 32 s (8 atoms, 256 k-points, spin-polarised, light settings) on 4 vCPUs (Intel Xeon), summing to 3.9 min.", "r²SCAN relaxation (4 atoms, 512 k-points, 5 steps): 11 s on 4 vCPUs (Intel Xeon).", "r²SCAN relaxation (4 atoms, 3,072 k-points, 5 steps): 8 s on 16 vCPUs (AMD EPYC).", "r²SCAN single point with band energies (4 atoms, 600 k-points, bands at 269 k-points): 11 s on 4 vCPUs (Intel Xeon).", "Together these used 20 vCPU-minutes."]}}